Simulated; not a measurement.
{"formula": "Sc3Ag3Au2", "space_group": "P-62m", "property": "optical response and colour of a metal", "method": {"name": "r²SCAN", "program": "dft", "known_error": "In our tests on 21 metals, its reflectance near 633 nm missed the measured one by 4 percentage points in the median, but by 19 to 28 in copper, TiN and AuAl₂, and in an earlier test by 38 in VN."}, "notes": ["The spectrum is that of independent particles, without local fields or spin–orbit coupling. The free electrons' damping isn't calculated, but taken as 0.1 eV. The transitions between bands are smeared by 0.1 eV, and their lifetimes, which would smooth peaks and dips, are left out.", "A reflectance is a flat surface's at normal incidence, and the colour is that of its mirror reflection in daylight. They and ε are means over polarisations. The film is free-standing and has that mean ε, and the sunlight is AM1.5G. The sphere is far smaller than the wavelength, and a value for a range is a mean over photon energy.", "r²SCAN puts the filled d bands of Ag and Au too high, so any transitions from them begin too low, in a true metal by some tenths of an eV.", "The lowest plasmon is taken as the first energy at which ε₁ rises through zero with an ε₂ under 2, or under 5 if that zero is sharp. The strongest peak of energy loss can lie far higher. Over 8 eV ε₁ often grazes zero, so the plasmon can be many eV wide, and another zero could have counted. Its energy hasn't been tested against measurement."], "structure": {"cell": {"a": 7.324, "c": 3.375}, "sites": [["Sc", "3f", 0.4071, 0, 0], ["Ag", "3g", 0.7746, 0, 0.5], ["Au", "2d", "1/3", "2/3", 0.5]], "relaxed_in": "r²SCAN", "starting_structure": "a calculated one from the Alexandria database"}, "values": {"unscreened_plasma_energy_of_free_electrons_eV": 3.26, "least_unscreened_plasma_energy_over_polarisations_eV": 2.87, "polarisation_of_plasmon_and_onset": "along c", "lowest_plasmon_eV": 10.89, "interband_onset_eV": null, "reflectance_percent": {"450 nm": 47, "550 nm": 56, "633 nm": 60, "650 nm": 59}, "permittivity_at_633_nm": {"ε1": -7.0, "ε2": 17}, "interband_ε2": {"0.5 eV": 81, "0.75 eV": 61, "1 eV": 46, "1.25 eV": 22, "1.5 eV": 15, "2 eV": 15, "3 eV": 7.9, "5 eV": 6.4}, "plasmonic_quality_−ε1/ε2_at_633_nm": 0.42, "colour_CIELAB": {"L*": 80, "a*": 2, "b*": 10, "C*": 10}, "sunlight_absorbed_by_an_opaque_piece_percent": 38, "daylight_through_a_10_nm_film_percent": 35, "width_of_hyperbolic_range_eV": 0.0, "absorption_of_a_small_sphere_in_water_um2_per_um3": {"400 to 700 nm": 25, "700 to 1350 nm": 6.0}, "mean_interband_ε2_from_800_to_2500_nm": 43}, "ground_state": {"method": "r²SCAN", "program": "dft", "energy_above_hull_meV_per_atom": 55, "magnetic_order": "none"}, "notes_on_the_results": {"notes": ["The free electrons' plasma energy is 3.26 eV (2.9 across c and 3.9 along c). The plasmon is given for light polarised along c, where the crystal conducts best. That polarisation's ε₁ first rises through zero at 3.53 eV, but with an ε₂ of 6.4 that is too damped to count as a plasmon. The lowest zero that is sharp, or has little loss, is the plasmon at 10.89 eV.", "Up to 8 eV, the mean ε₂ of the transitions between bands has a local peak of 8.0 at 4.6 eV. For light polarised along c, the ε₂ of the transitions between bands is already over 1 at 0.3 eV, the lowest energy that is looked at, so no onset is given. A clear window, in which it stays under 1 just above the plasmon, is looked for only where the plasmon lies under 5 eV.", "Between 0.5 and 5 eV, a small sphere of it in water absorbs with its most prominent peak at 3.24 eV, where its cross-section for each volume is 49 μm² per μm³ and ε is −2.3 + 6.3i for the polarisation that absorbs most. By 5 eV that cross-section has risen further, to 60. The sphere's plasmon needs ε₁ near −3.5 and a small ε₂.", "From 4.23 eV to 5.39 eV, ε₁ is negative for one polarisation and positive for another, and that is the widest of several such stretches. But to count as hyperbolic it has to be larger in size than ε₂ in both, and no such range is 0.05 eV wide. Within that stretch it comes nearest at 4.94 eV, where ε is 1.8 + 6.9i across c and −1.4 + 5.1i along c."]}, "run_times": {"this_property": ["r²SCAN single point with independent-particle optics (8 atoms, 468 k-points, 126 bands, k·p interpolation between the k-points): 82 s on 4 vCPUs (AMD EPYC)."]}}